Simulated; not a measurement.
{"formula": "Sm2Ti2O5S2", "space_group": "I4/mmm", "property": "point defect", "of": {"defect": "O vacancy", "site": ["O", "8g", 0, 0.5, 0.0972]}, "method": {"name": "DD-RSH-CAM supercell at one k-point, with the atoms held where r²SCAN left them after a search in PBEsol, and corrected for its size", "program": "VASP 6.6.1, with our DFT code for the band gap and the permittivities, and pydefect 0.10.1 for the correction", "known_error": "Seven anion vacancies' levels were 0.2 eV from measured ones on average."}, "notes": ["The remaining notes are on the crystal's structure and ground state.", "Sm is calculated as trivalent, with its 4f electrons held in the core, so their moment and levels are left out. Its PAW file is pslibrary's, regenerated with an added f projector that was set by agreement with VASP.", "Sm's empty 4f level may really lie below the conduction band, and narrow the gap.", "The gap in r²SCAN is typically 20 to 30% too narrow, by our tests."], "caution": "Some of these results are doubtful; see the notes after them.", "values": {"host_band_gap_eV": 2.7, "stable_charges": [2, 1, 0], "further_charges_may_be_stable": true, "transition_levels": [{"charges": "+2/+1", "above_valence_band_eV": 1.69, "below_conduction_band_eV": 1.01}, {"charges": "+1/0", "above_valence_band_eV": 2.21, "below_conduction_band_eV": 0.49}]}, "structure": {"cell": {"a": 3.816, "c": 23.136}, "sites": [["Sm", "4e", 0, 0, 0.3344], ["Ti", "4e", 0, 0, 0.0776], ["O", "2a", 0, 0, 0], ["O", "8g", 0, 0.5, 0.0972], ["S", "4e", 0, 0, 0.2038]], "relaxed_in": "r²SCAN", "starting_structure": "a measured one from the Crystallography Open Database"}, "ground_state": {"method": "r²SCAN", "program": "our DFT code", "energy_above_hull_meV_per_atom": 0, "magnetic_order_without_4f_moments": "none"}, "notes_on_the_results": {"notes": ["Charges from +2 to 0 were calculated, in a supercell of 99 atoms whose images lie 11.4 Å apart. There, at one mean-value k-point, away from Γ, VASP relaxed seven defect structures with PBEsol, and then, with r²SCAN, the best at each charge that the defect held. A relaxation stops, often at its first step in the second functional, once it is predicted to gain under 4 meV more in the first or 8 meV in the second, and that gain is counted. One that runs out of steps may have up to 50 meV left. The size correction (after Kumagai and Oba) uses a static permittivity of 24 to 59 by axis. Of two sites it is on the one that is lowest at a charge of +2, by 0.05 eV in PBEsol. Its other charges were started only there, and on another site its levels may differ.", "VASP then ran DD-RSH-CAM on three of the defect's structures and on the perfect cell, with the atoms held. Those are the states that were stable in r²SCAN or might become so, and the hybrid hasn't tested any other charge. The valence-band top is the perfect cell's highest level, moved by r²SCAN's step from its k-point to the true top, and the gap of 2.7 eV is DD-RSH-CAM's by our DFT code. The 4f electrons of Sm are held in the core, so any band edge, level or trapping that they would bring is left out. DD-RSH-CAM's share of exact exchange falls from 100% at short range to 16% at long range, which is the inverse of the crystal's electronic permittivity, and is half way between at 0.4 Å. Where a band edge is made of d levels whose shell isn't full, DD-RSH-CAM's gap can be far too wide: by 1 to 3 eV in the monoxides from MnO to NiO (Liu et al., 2020, J. Phys.: Condens. Matter 32, 015502). In our tests it is 0.7 eV too wide in TiO₂, whose shell is empty, and in LiCoO₂, whose cobalt has no moment, it is 6.5 eV where HSE06 gives 4.2.", "As the Fermi level rises through the gap, the defect's charge goes from +2 to +1, then 0. (+2/+1) lies 1.69 eV above the valence-band top and 1.01 eV below the conduction-band bottom. (+1/0) lies 2.21 eV above the valence-band top and 0.49 eV below the conduction-band bottom. No negative state was found to be stable in the gap.", "Counting from the valence-band top, the study from r²SCAN's energies, in HSE06's gap of 2.0 eV, has (+2/0) at 1.59 eV. That puts (+2/0) 0.39 eV below HSE06's conduction-band bottom.", "At a charge of +2, its 2 nearest Ti (at first 1.96 Å away) move about 0.2 Å outwards. At a charge of +1, with one unpaired electron and 69% of the atoms' spin on one Ti, its 2 nearest Ti (at first 1.96 Å away) move about 0.15 Å outwards. At a charge of 0, its 2 nearest Ti (at first 1.96 Å away) move about 0.05 Å outwards.", "At a charge of +1, DD-RSH-CAM leaves a force of 0.8 eV/Å, net of any in the perfect cell, on an atom, so that state might gain up to some tenths of an eV by relaxing.", "No run was made at a negative charge, since the search stops where PBEsol shows no level of the defect's own for more electrons, so such a state isn't ruled out."]}, "run_times": {"this_property": ["Our DFT code, r²SCAN DFPT permittivity and Born charges with their ground state (11 atoms, 128 k-points, 512-point k-mesh for the field's response in a reduced basis, 1,536-point k-mesh for the sum of the electric susceptibility): 4.2 min on 16 vCPUs (Intel Xeon).", "Our DFT code, RPA@r²SCAN dielectric matrix at one q-point with its ground state (11 atoms, 9 k-points, 703 empty bands, 150 eV screening cutoff): 14 s on 16 vCPUs (AMD EPYC).", "Our DFT code, DD-RSH-CAM single point (11 atoms, 147 k-points): 59 s on 16 vCPUs (AMD EPYC).", "Our DFT code, DD-RSH-CAM's screened stand-in single point with band energies (11 atoms, 147 k-points, bands at 1 k-point): 72 s on 16 vCPUs (AMD EPYC).", "Our DFT code, r²SCAN single point (11 atoms, 49 k-points): 6 s on 4 vCPUs (AMD EPYC).", "Our DFT code, HSE06 single point with band energies (11 atoms, 147 k-points, bands at 1 k-point): 1.9 min on 16 vCPUs (AMD EPYC).", "Our DFT code, r²SCAN single point with band energies (11 atoms, 144 k-points, bands at 4 k-points): 11 s on 4 vCPUs (AMD EPYC).", "Our DFT code, r²SCAN DFPT Γ-point phonons, permittivity and Born charges with their ground state (11 atoms, 128 k-points, 512-point k-mesh for the field's response in a reduced basis, 1,536-point k-mesh for the sum of the electric susceptibility): 7.8 min on 16 vCPUs (AMD EPYC).", "pydefect, finite-size charge corrections, 10 runs: 2 to 13 s each on 4 vCPUs, summing to 36 s.", "Its runs, timed or not, include those on the perfect crystal, and the semilocal search for the defect's structures."]}}